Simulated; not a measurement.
{"formula": "C16H12N6O2", "space_group": "P2_1/c", "property": "effective masses", "method": {"name": "r²SCAN+rVV10 without spin–orbit coupling or phonons, as the bare bands' conductivity masses, averaged over each edge's carriers at 300 K", "program": "The DFT code and BoltzTraP2 26.3.1"}, "notes": ["A carrier's mass is the harmonic mean over directions.", "The distance to the next band is the least at one k-point, among the states within 0.1 eV of the edge.", "A density-of-states mass gives the effective density of states at 300 K, and can lie under the conductivity mass where a band isn't parabolic.", "Values are capped at 50 mₑ. A heavier mass is only rough, and the interpolation's noise can make it far too light.", "Coordinates of k are in the reciprocal axes of the conventional cell.", "The remaining notes are on the crystal's structure and ground state.", "In a crystal of molecules, the gap in r²SCAN+rVV10 was typically 35 to 45% narrower than by G₀W₀ in our tests."], "caution": "Some of these results are doubtful; see the notes after them.", "values": {"electron_mass_mₑ": 2.0, "electron_masses_by_direction_mₑ": {"at 3° from a": 1.1, "at 3° from the normal to the ab plane": 2.8, "along b": 3.5}, "electron_density_of_states_mass_mₑ": 1.9, "effective_density_of_conduction_states_at_300_K_per_cm3": 6.7e+19, "conduction_bottom_at": "Γ", "distance_to_the_next_conduction_band_eV": 0.0, "hole_mass_mₑ": 6.8, "hole_masses_by_direction_mₑ": {"at 2° from [101]": 3.0, "at 11° from [10−1]": 9.8, "along b": "over 50"}, "hole_density_of_states_mass_mₑ": 6.1, "effective_density_of_valence_states_at_300_K_per_cm3": 3.8e+20, "valence_top_at": "zone-boundary point k = (0.5, 0, 0)", "distance_to_the_next_valence_band_eV": 0.0}, "structure": {"cell": {"a": 4.68, "b": 27.832, "c": 5.457, "beta": 107.59}, "sites": [["C", "4e", -0.0166, 0.1968, 0.1984], ["C", "4e", 0.104, 0.6479, 0.7496], ["C", "4e", 0.1397, 0.1356, 0.961], ["C", "4e", 0.183, 0.1607, 0.1905], ["C", "4e", 0.2538, 0.7064, 0.5212], ["C", "4e", 0.3435, 0.0977, 0.9366], ["C", "4e", 0.3666, 0.509, 0.8915], ["C", "4e", 0.462, 0.5438, 0.7274], ["H", "4e", 0.0105, 0.2172, 0.3731], ["H", "4e", 0.1423, 0.6289, 0.9307], ["H", "4e", 0.2063, 0.5275, 0.9698], ["H", "4e", 0.2469, 0.0207, 0.2745], ["H", "4e", 0.4132, 0.7348, 0.5201], ["H", "4e", 0.3682, 0.1525, 0.3597], ["O", "4e", 0.289, 0.5488, 0.4827], ["N", "4e", 0.2983, 0.6826, 0.7422], ["N", "4e", 0.3084, 0.0724, 0.7125], ["N", "4e", 0.4205, 0.5852, 0.3737]], "relaxed_in": "r²SCAN+rVV10", "starting_structure": "a measured one from the Crystallography Open Database"}, "ground_state": {"method": "r²SCAN+rVV10", "program": "dft", "energy_above_hull_meV_per_atom": 301, "magnetic_order": "none"}, "notes_on_the_results": {"notes": ["Holes, whose edge lies at the zone-boundary point k = (0.5, 0, 0): 2.99 mₑ at 2° from [101], 9.78 at 11° from [10−1] and 320 along b, with a harmonic mean of 6.82. Their density-of-states mass, with all bands and valleys, is 6.09 mₑ. Two bands meet at the edge, to within 5 meV.", "The remaining notes are on the crystal's structure and ground state.", "Its volume ends 7% smaller than in the measured structure from which it began. The calculation leaves out thermal and zero-point expansion."], "on_the_method": {"known_error": "We have no test on crystals of molecules or on bands as narrow as its holes', whose masses depend strongly on the functional, and whose real carriers often hop as small polarons."}}, "run_times": {"this_property": ["r²SCAN+rVV10 single point with band energies, 5 runs (72 atoms, 20 k-points): from 28 s (bands at 42 k-points) to 2.8 min (bands at 320 k-points) on 16 vCPUs (Intel Xeon), summing to 8.0 min.", "BoltzTraP2, band interpolation and Boltzmann transport (72 atoms, 12 bands, 387 irreducible k-points): 4 s on 4 vCPUs (AMD EPYC).", "Together these used 2.1 vCPU-hours."]}}